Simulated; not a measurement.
{"formula": "CdInPS", "space_group": "R3m", "property": "infrared spectrum", "method": {"name": "r²SCAN+rVV10, from the harmonic vibrations at Γ and the Born charges, with the response to a field in r²SCAN", "program": "dft", "known_error": "In our tests of r²SCAN on 200 measured infrared and Raman lines of 41 crystals, half of the frequencies were within 1.6% and nine in ten within 7%, soft ones worst, but no intensity was compared with a measurement."}, "notes": ["By symmetry, the optical modes are 3A1 + 3E, seen in both Raman and infrared spectra.", "Only a few kinds of bond are examined in naming a mode's motion, so it may also stretch others.", "The lines are at their harmonic, transverse frequencies. Stability away from Γ wasn't calculated. Intensities are areas, averaged over directions and for a mole of the formula as it's written. A relative one has the largest as 100. Brackets give the direction of the field that is absorbed. Only the main shares of the kinetic energy are given.", "The remaining notes are on the crystal's structure and ground state.", "The gap in r²SCAN+rVV10 is typically 20 to 30% too narrow, by our tests."], "caution": "Some of these results are doubtful; see the notes after them.", "structure": {"cell": {"a": 4.148, "c": 20.371}, "sites": [["Cd", "3a", 0, 0, 0], ["In", "3a", 0, 0, 0.4966], ["P", "3a", 0, 0, 0.1242], ["S", "3a", 0, 0, 0.6208]], "relaxed_in": "r²SCAN+rVV10", "starting_structure": "a calculated one, made by putting other elements into a structure from the Materials Project or the Crystallography Open Database and relaxing it with the learned potential PET-OMat"}, "values": {"infrared_active_lines": 6, "strongest_line_cm-1": 267, "its_intensity_km_per_mol": 473, "total_intensity_km_per_mol": 1381, "highest_polar_longitudinal_frequency_cm-1": 348, "lines": [{"frequency_cm-1": 46, "symmetry": "E (⊥ c)", "relative_intensity": 0, "raman_active": true, "kinetic_energy": "Cd 43%, In 40%"}, {"frequency_cm-1": 149, "symmetry": "A1 (∥ c)", "relative_intensity": 1, "raman_active": true, "kinetic_energy": "Cd 54%, In 43%"}, {"frequency_cm-1": 224, "symmetry": "E (⊥ c)", "relative_intensity": 92, "raman_active": true, "kinetic_energy": "S 81%, Cd 18%"}, {"frequency_cm-1": 267, "symmetry": "A1 (∥ c)", "relative_intensity": 100, "raman_active": true, "kinetic_energy": "S 53%, P 24%, In 18%", "motion": "stretches In–S"}, {"frequency_cm-1": 319, "symmetry": "E (⊥ c)", "relative_intensity": 99, "raman_active": true, "kinetic_energy": "P 80%, In 20%", "motion": "stretches In–P"}, {"frequency_cm-1": 320, "symmetry": "A1 (∥ c)", "relative_intensity": 0, "raman_active": true, "kinetic_energy": "P 65%, S 32%"}]}, "ground_state": {"method": "r²SCAN+rVV10", "program": "dft", "energy_above_hull_meV_per_atom": 12, "magnetic_order": "none"}, "notes_on_the_results": {"notes": ["The second strongest line, at 319 cm⁻¹, is 99% as strong as the strongest, so a small error could make them change places.", "The Born charges, as means over directions and each element's atoms, are 2.14 for Cd, 2.64 for In, −2.31 for P and −2.47 for S."]}, "run_times": {"this_property": ["r²SCAN+rVV10 finite-difference Γ-point phonons with their ground state (4 atoms, 256 k-points): 16 s on 16 vCPUs (AMD EPYC).", "r²SCAN DFPT permittivity and Born charges with their ground state (4 atoms, 256 k-points, 864-point k-mesh for the density and further k-points of its own for the field's response): 66 s on 4 vCPUs (AMD EPYC).", "Together these used 8.7 vCPU-minutes."]}}